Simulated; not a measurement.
{"step": "SiIN(C(CH3)(NCH(CH3)2))(CH(CH3)2)* → iPr-amd* + SiI*", "abbreviations": {"iPr-amd": "N,N'-diisopropylacetamidinate, C8H17N2"}, "face": "CoSi(100)", "about": "Part of a network of reactions for the thermal atomic layer deposition of CoSi on itself. The slab was cut from the crystal at rev-vdW-DF2's lattice (a = 4.419 Å), and is 7.5 Å thick, with its lowest 50% of atoms held and Co and Si outermost. In rev-vdW-DF2 it had the lowest surface energy, by only 1 to 3%, of 29 endings of 6 low-index faces that aren't polar, each in its smallest cell, at chemical potentials midway between those of the film's equilibria with its two neighbouring solids. In rev-vdW-DF2's tests of this slab with Cl, CO and an adatom, a finer k-mesh than the energies' moved an energy of adsorption by up to 0.008 eV (0.5%), a wider cell (where the site was the same) by 0.005 eV (0.3%), and more held layers by 0.01 eV (0.7%), where the percentages are of those energies' mean size. The clean slab has no moment in rev-vdW-DF2, but r²SCAN+rVV10 has a magnetic state that is 20 meV an atom lower, which isn't used.", "method": "Plane-wave PAW DFT in our DFT code. rev-vdW-DF2 made the structures and vibrations, from starts that learned potentials proposed, and r²SCAN+rVV10, optB88-vdW and RPBE are single points on those structures. optB88-vdW is close kin to rev-vdW-DF2, so their agreement shows little, and RPBE has no dispersion, so it binds large fragments too weakly. A star marks what is adsorbed. Each fragment is alone in its cell on a clean face, where a film that grows is crowded and rough. Energies are electronic, with no zero-point energy unless they say so. The slab is Co64Si64, with its lowest 64 atoms held, in a cell of 1.56 nm² by 25 Å, with a dipole correction. Its k-mesh is 2×2 shifted for structures and 2×2 shifted for energies, which are extrapolated from a Gaussian smearing of 0.2 eV. Each energy had a search for lower electronic states. rev-vdW-DF2's also tested for a magnet, and the other methods have spin only where it found one. Wavenumbers are with the slab held still, so by the reduced mass the stretch of a bond to one of its atoms is too low, by up to about half where that atom is much the lighter. Reactants and products are each at their lowest found, and apart, from runs that aren't among those timed here. Atoms count as bonded within 1.22 times the sum of their covalent radii plus 0.1 Å, and hollows of different stacking aren't told apart.", "search": "The learned potential PET-MAD began 18 scans and 40 guesses with the bonds half made, and refined the lowest, which it also tried at 24 other places. Another learned potential climbed from 32 copies of the lowest tops. DFT tried 3 of the lowest paths, and a lower one may exist. Moves between sites and conformers are taken to be faster than the step. One calculator jumped between all these structures, which is the likely cause of any warning on its trajectory's energy.", "known_errors": ["Against 15 barriers of small molecules on Ru, Rh, Ir and NiAl, derived from measurements (three are those of functionals that match molecular beams, one of them RPBE), the mean absolute error was 0.41 eV (46% of the mean size) in rev-vdW-DF2, 0.50 (55%) in r²SCAN+rVV10, 0.35 (39%) in optB88-vdW and 0.16 (18%) in RPBE. On average rev-vdW-DF2 put the 7 from the gas 0.56 eV (77%) too low, the 5 splittings on the surface 0.29 eV (31%) too low and the 3 recombinations 0.28 eV (22%) too high. In rev-vdW-DF2, 29 differences between them of over 0.2 eV (0.87 on average) were 58% off, and 86% had the right sign. So rev-vdW-DF2 missed our pass mark (0.2 eV and 25%, with differences under 50% off and 85% right in sign). RPBE met it. Trends between faces are barely tested. No measured case had a halogen, a precursor or a large ligand, or was on Mo or a silicide.", "A random 162 steps were searched again on PET-MAD alone, about three times as hard and from another seed. In rev-vdW-DF2 its top was over 0.1 eV lower (about 14% of a typical barrier) in 24, and that much higher in 11. Only 10 of the lower ones were converged saddles that lead to the products, and those were at most 0.5 eV lower.", "As a test of the program alone, VASP made r²SCAN+rVV10 single points on the same structures for 1099 steps of smaller fragments without spin. Its barriers differed from our DFT code's by a mean 0.004 eV (0.6% of their mean size), and by at most 0.03."], "outcome": "On the lowest proposed path DFT found no saddle, and its start relaxed straight to the products. The top is no stationary point: DFT relaxed it with its reacting coordinates held where PET-MAD's path was highest, and with springs on any other bond within the adsorbate that was about to part.", "top_above_the_reactants_eV": {"rev-vdW-DF2": 0.08, "r²SCAN+rVV10": 0.18, "optB88-vdW": 0.08, "RPBE": 0.29, "range": "0.21 eV, 133% of their mean size (0.10 eV without RPBE)"}, "reaction_energy_eV": {"rev-vdW-DF2": -0.5, "r²SCAN+rVV10": -0.45, "optB88-vdW": -0.52, "RPBE": -0.64, "range": "0.19 eV, 36% of their mean size (0.07 eV without RPBE)", "signs": "agree"}, "rates": {"about": "By transition-state theory, at kT/h over the highest in free energy of the top and the two sides, with no tunnelling, diffusion or count of equivalent paths. Where two fragments meet, a constant is per site, and is to be multiplied by both coverages. The adsorbate's atoms vibrate harmonically on a rigid slab, with imaginary modes and those under 50 cm⁻¹ raised to that, which understates the entropy of what is loosely bound.", "°C": [200, 300, 400], "forward": {"rev-vdW-DF2_zero_point_change_to_the_top_eV": -0.04, "rev-vdW-DF2_prefactor_over_the_top_at_300_°C_per_s": "3.3e+12", "log10_rate_constant_per_s": {"rev-vdW-DF2": [12.1, 12.2, 12.2], "r²SCAN+rVV10": [11.0, 11.3, 11.5], "optB88-vdW": [12.0, 12.1, 12.2], "RPBE": [9.8, 10.3, 10.7], "range": [2.3, 1.9, 1.5], "range_without_RPBE": [1.1, 0.9, 0.7]}}, "backward": {"rev-vdW-DF2_zero_point_change_to_the_top_eV": -0.04, "rev-vdW-DF2_prefactor_over_the_top_at_300_°C_per_s": "7.6e+11", "log10_rate_constant_per_s": {"rev-vdW-DF2": [6.1, 7.1, 7.8], "r²SCAN+rVV10": [5.6, 6.7, 7.5], "optB88-vdW": [5.9, 6.9, 7.7], "RPBE": [2.4, 4.1, 5.2], "range": [3.7, 3.0, 2.6], "range_without_RPBE": [0.5, 0.4, 0.3]}}}, "in_rev-vdW-DF2": {"apart": {"SiIN(C(CH3)(NCH(CH3)2))(CH(CH3)2)*": "N to 1 Si; H to 1 Co; Si to 2 Co and 3 Si; I to 1 Co", "iPr-amd*": "N to 1 Co; N to 1 Si", "SiI*": "Si to 2 Co and 3 Si; I to 1 Co"}, "along_the_path": {"top": {"eV_against_the_top_on_the_structures_mesh": 0.0, "parting_N17–Si18_Å": 2.44, "bonded": "N to 1 Co; N to 1 Si; Si to 2 Co and 3 Si; I to 1 Co; H to 1 Co"}, "after": {"eV_against_the_top_on_the_structures_mesh": -0.09, "parting_N17–Si18_Å": 3.01, "bonded": "N to 1 Co; N to 1 Si; Si to 2 Co and 2 Si; I to 1 Co"}}, "at_the_top": {"bonds_to_the_slab_Å": {"N6–Co(s)": [1.96], "N17–Si(s)": [1.9], "Si18–Co(s)": [2.29, 2.29], "Si18–Si(s)": [2.59, 2.86, 2.88], "I19–Co(s)": [2.61], "H21–Co(s)": [1.84]}, "own_bonds_Å": {"C1–C5": 1.51, "C5–N6": 1.31, "N6–C7": 1.5, "C7–C9": 1.53, "C7–C13": 1.53, "C5–N17": 1.4, "Si18–I19": 2.76, "N17–C20": 1.51, "C20–C22": 1.53, "C20–C26": 1.53}, "bader_charge_e": -0.44, "bader_charges_e": {"C1": 0.02, "C5": 0.94, "N6": -1.07, "C7": 0.3, "C9": 0.02, "C13": 0.02, "N17": -1.32, "Si18": 0.54, "I19": -0.33, "C20": 0.29, "C22": 0.02, "C26": 0.02}, "work_function_eV": {"clean": 4.79, "with_it": 3.9}, "d_band_centre_of_the_bonded_atoms_when_clean_eV": -1.11, "largest_move_of_a_slab_atom_Å": 0.19, "wavenumbers_cm-1": "34 50 53 56 73 87 100 108 118 146 151 178 181 185 205 211 217 236 240 258 276 295 320 338 366 388 419 442 506 565 606 700 763 789 859 889 900 904 929 935 965 998 1012 1090 1101 1109 1118 1145 1150 1193 1244 1303 1324 1340 1344 1349 1354 1365 1370 1413 1419 1421 1425 1435 1440 1444 1449 1453 1455 1511 2501 2934 2942 2943 2945 2946 2974 2999 3007 3008 3010 3014 3018 3025 3030 3035 3104", "structure_Å": "C1 0.00 0.00 4.19; H2 0.92 0.22 4.75; H3 -0.26 -1.05 4.37; H4 -0.80 0.62 4.59; C5 0.18 0.21 2.71; N6 -0.19 1.29 2.05; C7 -0.66 2.52 2.77; H8 -0.69 3.26 1.97; C9 0.38 3.06 3.77; H10 0.43 2.49 4.71; H11 0.11 4.09 4.02; H12 1.37 3.07 3.30; C13 -2.08 2.42 3.33; H14 -2.75 1.90 2.62; H15 -2.15 1.90 4.30; H16 -2.48 3.44 3.47; N17 0.78 -0.84 2.00; Si18 -0.57 -2.77 1.38; I19 -2.83 -1.75 2.59; C20 2.10 -1.33 2.55; H21 2.57 -1.86 1.66; C22 2.04 -2.43 3.61; H23 3.04 -2.87 3.71; H24 1.73 -2.05 4.59; H25 1.35 -3.24 3.31; C26 3.04 -0.19 2.95; H27 2.99 0.64 2.23; H28 4.07 -0.56 2.97; H29 2.81 0.20 3.96; Co(s) -0.23 1.45 0.10; Si(s) 0.84 -0.60 0.12; Co(s) -0.80 -2.15 -0.81; Si(s) 1.34 -3.11 -0.72; Si(s) -2.43 -3.81 -0.09; Co(s) -0.24 -4.61 0.06; Co(s) -3.33 -1.65 0.04; Co(s) 2.96 -1.63 -0.12"}}, "notes": ["Whatever has over nine atoms other than H is in a wider cell than the rest. Each energy is taken against its own cell's clean slab.", "Another path has a saddle in rev-vdW-DF2, at +0.28 eV from this top."], "run_times": ["a search for a fragment's poses with the learned potential PET-MAD (157 atoms): 2,014 s on 16 vCPUs (Intel Xeon).", "a search for a step's saddles with the learned potential PET-MAD (157 atoms): 2,966 s on 16 vCPUs (Intel Xeon).", "rev-vdW-DF2 search for a saddle and its ends in our DFT code, with the learned potential PET-MAD choosing the steps (157 atoms): 1,785 s on 16 vCPUs (AMD EPYC).", "rev-vdW-DF2 relaxation of a slab in our DFT code (128 atoms): 64 s on 16 vCPUs (AMD EPYC).", "rev-vdW-DF2 single point on a slab in our DFT code, with a search for lower electronic states, 3 runs (128 to 157 atoms): 55 to 6,340 s each on 16 vCPUs (AMD EPYC, Intel Xeon).", "r²SCAN+rVV10 single point on a slab in our DFT code, with a search for lower electronic states, 2 runs (128 to 157 atoms): 196 to 309 s each on 16 vCPUs (AMD EPYC).", "optB88-vdW single point on a slab in our DFT code, with a search for lower electronic states, 2 runs (128 to 157 atoms): 63 to 71 s each on 16 vCPUs (AMD EPYC).", "RPBE single point on a slab in our DFT code, with a search for lower electronic states, 2 runs (128 to 157 atoms): 44 to 46 s each on 16 vCPUs (AMD EPYC).", "searches for saddles and their ends with a learned potential, and not DFT (157 atoms): 27 s on one shared H100.", "rev-vdW-DF2 force constants of an adsorbate by finite differences in our DFT code, 5 runs (157 atoms): 1,099 to 3,383 s each on 16 vCPUs (AMD EPYC, Intel Xeon)."]}